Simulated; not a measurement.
{"property": "how strain changes a hop's barrier", "host": "rutile GeO2", "formula": "GeO2", "defect": "an interstitial F", "symbol": "F_i", "method": "Plane-wave PAW DFT, in a supercell of 144 sites with one k-point away from Γ, Gaussian smearing of 0.01 eV and no symmetry, at 0 K and without vibrations, dispersion or spin–orbit coupling. The starts are the lowest form and the highest saddle of the lowest path for long-range travel that a search with elastic bands had found in r²SCAN, without strain and with an older build. r²SCAN relaxed the atoms to 0.005 eV/Å without strain, and to 0.01 at each strain of the series. The saddle, to twice those forces, came from a minimum-mode search that tested its curvature and order once but not its ends, and was mostly followed by relaxations across that mode and our own Newton steps along it. HSE06 and PBEsol each moved the atoms again, without strain. Each method has its own lattice and elastic constants, and its cutoff's middle is 570 eV in r²SCAN, 510 eV in HSE06 and 510 eV in PBEsol. Each relaxed cell was searched for lower electronic states. A strained one starts from the unstrained structure and magnetic order, so another form may come lower under strain. Dipoles come from the stress less the perfect supercell's, averaged over the defect's own symmetry. Charged formation energies have Kumagai and Oba's correction, with r²SCAN's static permittivity and its slope in the strain. Their dipoles take the band edge's own slope, in place of the program's estimated offset. A barrier is a plain difference of energies.", "known_error": "This kind missed its check against measurements. The main methods missed five measured migration volumes, all small, by 93% of their mean size on average. Only one was in a host with a gap, germanium, where r²SCAN has the right sign but over twice the size. No saddle's anisotropy was checked. A migration volume can depend on the supercell's size, mostly in oxides and Ge. In r²SCAN a larger supercell changed 13 of 77 migration volumes by over 10% and 0.5 Å³, with a median of 19% among those. Ten of them were among the 32 in oxides, and two among the five in Ge.", "definitions": "Strain and stress are positive in tension. The conventional cell's a lies along x and its b in the plane of x and y, and tensors are listed as xx, yy, zz, yz, xz and xy. The elastic dipole is minus the formation energy's slope in the strain, with the atoms' chemical potentials fixed. The relaxation volume is that energy's slope in the pressure, where 1 Å³ is 6.24 meV/GPa. It's the crystal's change of volume at a fixed number of sites. An atom's listed neighbours are only its nearest, and may leave out bonds that are over about a tenth longer. A charged defect's values depend on where its electrons go, and have the Fermi level tied to the valence band's top unless they name the conduction band. Where a strain splits either edge, dipoles and slopes take its mean. The barrier is the saddle's energy over the lowest form's, which needn't lie beside it, and leaves out the defect's formation. The migration dipole is the saddle's less the mean over the lowest form's orientations, and a positive migration volume means that pressure raises the barrier. Under biaxial strain the crystal is a film on the named plane with a free face, and under uniaxial stress a bar along the named direction with free sides, both by linear elasticity. Slopes are for the printed orientation under each equivalent plane or direction. The series takes at each sign the one that lowers the energy most, as if the defect could turn, and does so for the form and the saddle separately, so it gives the easiest copy of this hop, which needn't be enough for long-range travel. The barrier's slopes hold only while a strain splits the lowest form's orientations by less than kT.", "notes": ["In its lowest form the added F has taken a site of O, and the atom between the sites is the O that it ousted.", "Another form lay within 0.15 eV of the lowest, and could fall below it under strain.", "This charge needn't be the stable one at a given Fermi level.", "Without strain, one such path runs only along one line, or any equivalent one, and the search found none as low that spreads further.", "At a biaxial strain of -2% in r²SCAN, the saddle may have changed its form, as an atom moved 0.36 Å.", "At a biaxial strain of -1% in r²SCAN, the saddle may have changed its form, as an atom moved 0.34 Å and its energy is 21 meV lower than the stresses account for."], "host_crystal": {"space_group": "P4_2/mnm", "a_b_c_Å": {"r²SCAN": [4.412, 4.412, 2.87], "HSE06": [4.408, 4.408, 2.861], "PBEsol": [4.428, 4.428, 2.884]}, "volume_per_atom_Å3": {"r²SCAN": 9.31, "HSE06": 9.27, "PBEsol": 9.42}, "bulk_modulus_GPa": {"r²SCAN": 241, "HSE06": 244, "PBEsol": 220}, "elastic_constants_in_r²SCAN_GPa": {"C11": 324, "C12": 181, "C13": 177, "C33": 581, "C44": 157, "C66": 259}, "band_gap_eV": {"r²SCAN": 2.5, "HSE06": 3.85, "PBEsol": 1.58}, "gap_under_pressure_meV_per_GPa": {"r²SCAN": 51.4, "HSE06": 52.8, "PBEsol": 51.4}}, "lowest_form": {"charge": 1, "net_spin_μB": 0, "structure_in_r²SCAN": {"point_group_within_0.1_Å": "1", "in_words": "One F has 2 Ge at 1.93 to 2.00 Å, 1 O at 2.21 Å and 1 Ge at 2.25 Å, and lies 0.43 Å from a site of O, which in the perfect crystal has 3 neighbours at a mean 1.89 Å. One O lies between the sites, with 1 O at 1.41 Å and 1 Ge at 1.78 Å. The host's other largest moves are O by 0.38 Å.", "nearest_atoms_Å": ["F -0.77 0.38 -0.69", "O 0.77 -0.38 0.69", "O 2.15 -0.23 0.94", "Ge 0.30 1.29 1.07", "Ge 0.48 1.12 -1.97", "Ge -1.93 -1.25 -0.49"]}, "Bader_charges_and_volumes_in_r²SCAN": "F -0.77 e and 9.5 Å³; O -0.59 e and 8.7 Å³; the perfect host's Ge +2.61 e and 5.9 Å³; the perfect host's O -1.31 e and 11.0 Å³", "elastic_dipole_eV": {"r²SCAN": [20.9, 15.2, 15.6, 0.2, -0.3, -6.1], "HSE06": [21.5, 15.5, 16.1, 0.2, -0.3, -6.2], "PBEsol": [19.2, 14.4, 14.4, 0.1, -0.5, -5.9]}, "relaxation_volume_Å3": {"r²SCAN": 11.8, "HSE06": 11.9, "PBEsol": 11.9}, "relaxation_volume_with_the_Fermi_level_at_the_conduction_band_Å3": {"r²SCAN": 20.0, "HSE06": 20.4, "PBEsol": 20.2}}, "saddle": {"charge": 1, "net_spin_μB": 0, "structure_in_r²SCAN": {"point_group_within_0.1_Å": "1", "in_words": "One F lies between the sites, with 1 O at 1.53 Å. One O has 1 F at 1.53 Å and 1 Ge at 1.84 Å, and lies 0.64 Å from a site of O, which in the perfect crystal has 3 neighbours at a mean 1.89 Å.", "nearest_atoms_Å": ["O -0.64 0.29 -0.29", "F 0.64 -0.29 0.29", "Ge -1.10 -0.97 -1.55"]}, "Bader_charges_and_volumes_in_r²SCAN": "F -0.37 e and 7.8 Å³; O -0.52 e and 8.6 Å³", "elastic_dipole_eV": {"r²SCAN": [16.5, 14.8, 12.6, -1.6, 0.1, 12.1], "HSE06": [15.1, 15.5, 16.2, -2.9, 1.4, 10.4], "PBEsol": [15.4, 13.9, 10.8, -0.8, -0.4, 11.1]}, "relaxation_volume_Å3": {"r²SCAN": 10.1, "HSE06": 10.1, "PBEsol": 10.2}, "relaxation_volume_with_the_Fermi_level_at_the_conduction_band_Å3": {"r²SCAN": 18.3, "HSE06": 18.6, "PBEsol": 18.5}}, "hop": {"largest_moves_between_its_ends": "O by (-1.0, 0.5, -1.2) Å and F by (-0.8, 0.5, 0.2) Å", "barrier_eV": {"r²SCAN": 1.63, "HSE06": 1.86, "PBEsol": 1.5}, "migration_dipole_eV": {"r²SCAN": [-1.6, -3.3, -3.0, -1.6, 0.1, 12.1], "HSE06": [-3.4, -3.0, 0.2, -2.9, 1.4, 10.4], "PBEsol": [-1.4, -2.9, -3.6, -0.8, -0.4, 11.1]}, "migration_volume_Å3": {"r²SCAN": -1.7, "HSE06": -1.8, "PBEsol": -1.7}, "slopes_of_the_barrier": {"meV_per_%_of_biaxial_strain": {"(0 0 1)": {"r²SCAN": 30, "HSE06": 65, "PBEsol": 20}}, "meV_per_%_of_strain_under_uniaxial_stress": {"[1 0 0]": {"r²SCAN": -5, "HSE06": 21, "PBEsol": -6}, "[0 1 0]": {"r²SCAN": 21, "HSE06": 15, "PBEsol": 16}}}, "classical_rates_with_an_assumed_prefactor_of_1e13_per_s": {"at_400_°C": {"log10_of_hops_per_s": {"r²SCAN": 0.8, "HSE06": -0.9, "PBEsol": 1.8}, "factor_at_1_GPa_of_pressure": {"r²SCAN": 1.2, "HSE06": 1.2, "PBEsol": 1.2}, "range_of_the_methods_in_decades": 2.7}}}, "agreement_of_the_methods": "Each of the defect's volumes and slopes has 3 methods. Of the 8 that aren't close to zero, they differ on the sign of 1 (the uniaxial slope for the barrier on [1 0 0]), and their range is a median 5% of the largest size.", "series_in_r²SCAN": {"hydrostatic_pressure": {"volume_change_%": [-1.5, 0.0, 1.5], "pressure_GPa": [3.79, 0.0, -3.44], "lowest_form": {"mean_distance_from_F_to_its_2_nearest_Ge_Å": [1.958, 1.969, 1.981]}, "saddle": {"mean_distance_from_F_to_its_1_nearest_O_Å": [1.521, 1.526, 1.531]}, "barrier_eV": [1.596, 1.635, 1.671]}, "biaxial_strain_on_(0 0 1)": {"strain_%": [-2.0, -1.0, 0.0, 1.0, 2.0], "stress_GPa": [-8.91, -4.21, 0.0, 3.72, 6.98], "volume_change_per_unit_strain": 1.39, "lowest_form": {"mean_distance_from_F_to_its_2_nearest_Ge_Å": [1.933, 1.95, 1.969, 1.991, 2.016]}, "saddle": {"mean_distance_from_F_to_its_1_nearest_O_Å": [1.464, 1.463, 1.526, 1.556, 1.577]}, "barrier_eV": [1.504, 1.567, 1.635, 1.664, 1.689]}, "uniaxial_stress_along_[1 0 0]_unless_another_is_named": {"strain_%": [-1.0, 0.0, 1.0], "stress_GPa": [-2.09, 0.0, 2.06], "volume_change_per_unit_strain": 0.37, "lowest_form": {"direction": ["[0 1 0]", null, "[1 0 0]"], "mean_distance_from_F_to_its_2_nearest_Ge_Å": [1.961, 1.969, 1.972]}, "saddle": {"direction": ["[0 1 0]", null, "[1 0 0]"], "mean_distance_from_F_to_its_1_nearest_O_Å": [1.532, 1.526, 1.543]}, "barrier_eV": [1.655, 1.635, 1.669]}}, "run_times": ["r²SCAN relaxation and search for lower states of the perfect supercell, in the DFT code (144 atoms): 155 s on 8 vCPUs (Intel Xeon).", "r²SCAN relaxation and search for lower states, in the DFT code (145 atoms): 169 s on 8 vCPUs (AMD EPYC).", "r²SCAN relaxations and searches for lower states under strain of the perfect supercell, in the DFT code, 4 runs (144 atoms): 183 to 333 s each on 8 vCPUs (AMD EPYC).", "r²SCAN relaxations and searches for lower states under strain, in the DFT code (145 atoms): 947 s on 8 vCPUs (AMD EPYC).", "r²SCAN saddle search and search for lower states, in the DFT code (145 atoms): 978 s on 8 vCPUs (AMD EPYC).", "r²SCAN saddle searches and searches for lower states under strain, in the DFT code (145 atoms): 4,322 s on 8 vCPUs (AMD EPYC).", "HSE06 relaxation and search for lower states of the perfect supercell, in the DFT code (144 atoms): 21 s on one H200.", "HSE06 relaxation and search for lower states, in the DFT code (145 atoms): 30 s on one H200.", "HSE06 saddle search and search for lower states, in the DFT code (145 atoms): 68 s on one H200.", "PBEsol relaxation and search for lower states of the perfect supercell, in the DFT code (144 atoms): 51 s on 8 vCPUs (AMD EPYC).", "PBEsol relaxation and search for lower states, in the DFT code (145 atoms): 89 s on 8 vCPUs (AMD EPYC).", "PBEsol saddle search and search for lower states, in the DFT code (145 atoms): 234 s on 8 vCPUs (AMD EPYC)."]}